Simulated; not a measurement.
{"series": "On BaF₂(111), a reagent hands one acac to one Ba atom, and leaves with one of the surface's halogen atoms", "what_changes": "the reagent", "about": "These values are gathered from the members' own records, and the series may have further members that aren't given here. A pair of members is compared in the methods that have both. The methods disagree on it if two put it in opposite orders, each by more than any stated margin, and it's otherwise too close to tell if one is within that margin. Signs are counted likewise. A percentage is null where the mean size is within the margin. Agreement between methods doesn't show that they're right.", "quantities": [{"quantity": "the adsorption energy, in eV", "methods_and_checks": ["A model of a step in thermal atomic layer etching. Materials and reagents are varied systematically, so this pair needn't be a known or workable etch. A star marks what is bound to the surface. Each gas is the one written molecule, though some would condense or form dimers, as those of Al and Ga do strongly. Plane-wave PAW DFT on slabs in the DFT code, with no zero-point terms. A learned potential proposed the structures, r²SCAN+rVV10 converged them, and any other method is a single point on those. This sort missed our check against the temperatures at which chlorosilanes begin to exchange Cl for F on fluoride powders, which tests only an order. Over 14 cases, the path's highest point over the free reagent in r²SCAN+rVV10 put 16 of 22 like pairs (73%) in the measured order, where the mark was 75% and chance gives 50%. No other reagent or sort of surface was tested. Si(CH₃)₄, which doesn't react, lay above SiCl₄ on 5 of the 5 fluorides that have both values, where the mark was 5 of 6. No single step's measured barrier was found. RPBE has no dispersion term, so can put a state that dispersion binds, as it does a large adsorbed molecule, far too high. The methods' agreement is therefore also counted without it. A search with twice the effort and another seed led DFT to a highest saddle or a product over 0.1 eV lower in 8 of 28 repeated cases (by up to 1.19 eV), and to another sort of outcome in 3. On bare oxides alone, it found a lower one in 4 of 7. "], "members": [{"member": "Hacac", "note": "F* + Hacac → acac* + HF. acac is acetylacetonate. Its own record lists a doubt.", "r²SCAN+rVV10": -0.85, "HSE06-D3(BJ)": -0.91, "rev-vdW-DF2": -0.7, "RPBE": 0.07, "ωB97M-V": -0.88}, {"member": "Sn(acac)₂", "note": "F* + Sn(acac)₂ → acac* + SnF(acac). acac is acetylacetonate. The gas is bound as an adduct, by its Sn to the surface's F.", "r²SCAN+rVV10": -1.3, "HSE06-D3(BJ)": -1.45, "rev-vdW-DF2": -1.04, "RPBE": 0.35, "ωB97M-V": -1.28}], "agreement": {"margin": 0.03, "all methods but RPBE": {"on_each_member's_sign": {"agree": 2, "disagree": 0}, "on_each_pair's_order": {"agree": 1, "disagree": 0}}, "all methods": {"on_each_member's_sign": {"agree": 0, "disagree": 2}, "on_each_pair's_order": {"agree": 0, "disagree": 1}}, "HSE06-D3(BJ) against r²SCAN+rVV10": {"on_each_member's_sign": {"agree": 2, "disagree": 0}, "on_each_pair's_order": {"agree": 1, "disagree": 0}, "mean_difference": -0.105, "mean_absolute_difference_as_percent_of_the_mean_size": 9.8, "mean_absolute_difference_in_changes_between_members_as_percent_of_their_mean_size": 20.0}, "rev-vdW-DF2 against r²SCAN+rVV10": {"on_each_member's_sign": {"agree": 2, "disagree": 0}, "on_each_pair's_order": {"agree": 1, "disagree": 0}, "mean_difference": 0.205, "mean_absolute_difference_as_percent_of_the_mean_size": 19.1, "mean_absolute_difference_in_changes_between_members_as_percent_of_their_mean_size": 24.4}, "ωB97M-V against r²SCAN+rVV10": {"on_each_member's_sign": {"agree": 2, "disagree": 0}, "on_each_pair's_order": {"agree": 1, "disagree": 0}, "mean_difference": -0.005, "mean_absolute_difference_as_percent_of_the_mean_size": 2.3, "mean_absolute_difference_in_changes_between_members_as_percent_of_their_mean_size": 11.1}, "RPBE against r²SCAN+rVV10": {"on_each_member's_sign": {"agree": 0, "disagree": 2}, "on_each_pair's_order": {"agree": 0, "disagree": 1}, "mean_difference": 1.28, "mean_absolute_difference_as_percent_of_the_mean_size": 119.5, "mean_absolute_difference_in_changes_between_members_as_percent_of_their_mean_size": 162.2}}}, {"quantity": "the reaction energy, in eV", "methods_and_checks": ["A model of a step in thermal atomic layer etching. Materials and reagents are varied systematically, so this pair needn't be a known or workable etch. A star marks what is bound to the surface. Each gas is the one written molecule, though some would condense or form dimers, as those of Al and Ga do strongly. Plane-wave PAW DFT on slabs in the DFT code, with no zero-point terms. A learned potential proposed the structures, r²SCAN+rVV10 converged them, and any other method is a single point on those. This sort missed our check against the temperatures at which chlorosilanes begin to exchange Cl for F on fluoride powders, which tests only an order. Over 14 cases, the path's highest point over the free reagent in r²SCAN+rVV10 put 16 of 22 like pairs (73%) in the measured order, where the mark was 75% and chance gives 50%. No other reagent or sort of surface was tested. Si(CH₃)₄, which doesn't react, lay above SiCl₄ on 5 of the 5 fluorides that have both values, where the mark was 5 of 6. No single step's measured barrier was found. RPBE has no dispersion term, so can put a state that dispersion binds, as it does a large adsorbed molecule, far too high. The methods' agreement is therefore also counted without it. A search with twice the effort and another seed led DFT to a highest saddle or a product over 0.1 eV lower in 8 of 28 repeated cases (by up to 1.19 eV), and to another sort of outcome in 3. On bare oxides alone, it found a lower one in 4 of 7. "], "members": [{"member": "Hacac", "note": "F* + Hacac → acac* + HF. acac is acetylacetonate. Its own record lists a doubt.", "r²SCAN+rVV10": 0.26, "HSE06-D3(BJ)": 0.19, "rev-vdW-DF2": 0.39, "RPBE": 1.03, "ωB97M-V": 0.16}, {"member": "Sn(acac)₂", "note": "F* + Sn(acac)₂ → acac* + SnF(acac). acac is acetylacetonate.", "r²SCAN+rVV10": 0.03, "HSE06-D3(BJ)": -0.04, "rev-vdW-DF2": 0.12, "RPBE": 0.47, "ωB97M-V": 0.01}], "agreement": {"margin": 0.03, "all methods but RPBE": {"on_each_member's_sign": {"agree": 1, "disagree": 1}, "on_each_pair's_order": {"agree": 1, "disagree": 0}}, "all methods": {"on_each_member's_sign": {"agree": 1, "disagree": 1}, "on_each_pair's_order": {"agree": 1, "disagree": 0}}, "HSE06-D3(BJ) against r²SCAN+rVV10": {"on_each_member's_sign": {"agree": 1, "disagree": 0, "too_close_to_tell": 1}, "on_each_pair's_order": {"agree": 1, "disagree": 0}, "mean_difference": -0.07, "mean_absolute_difference_as_percent_of_the_mean_size": 48.3, "mean_absolute_difference_in_changes_between_members_as_percent_of_their_mean_size": 0.0}, "rev-vdW-DF2 against r²SCAN+rVV10": {"on_each_member's_sign": {"agree": 1, "disagree": 0, "too_close_to_tell": 1}, "on_each_pair's_order": {"agree": 1, "disagree": 0}, "mean_difference": 0.11, "mean_absolute_difference_as_percent_of_the_mean_size": 75.9, "mean_absolute_difference_in_changes_between_members_as_percent_of_their_mean_size": 17.4}, "ωB97M-V against r²SCAN+rVV10": {"on_each_member's_sign": {"agree": 1, "disagree": 0, "too_close_to_tell": 1}, "on_each_pair's_order": {"agree": 1, "disagree": 0}, "mean_difference": -0.06, "mean_absolute_difference_as_percent_of_the_mean_size": 41.4, "mean_absolute_difference_in_changes_between_members_as_percent_of_their_mean_size": 34.8}, "RPBE against r²SCAN+rVV10": {"on_each_member's_sign": {"agree": 1, "disagree": 0, "too_close_to_tell": 1}, "on_each_pair's_order": {"agree": 1, "disagree": 0}, "mean_difference": 0.605, "mean_absolute_difference_as_percent_of_the_mean_size": 417.2, "mean_absolute_difference_in_changes_between_members_as_percent_of_their_mean_size": 143.5}}}]}